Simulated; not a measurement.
{"formula": "C12H8CdN10S2", "space_group": "Aea2", "property": "lattice thermal conductivity", "of": {"temperature_K": 300}, "method": {"name": "the phonons' Boltzmann equation with three-phonon, four-phonon and isotope scattering, and wave-like tunnelling between branches, on forces from r²SCAN+rVV10", "program": "The DFT code, phono3py 4.13 and FourPhonon 1.3, with our own scripts for the force constants", "known_error": "In our tests near 300 K, some in PBEsol, crystals that were too anharmonic for this method or had imaginary modes came out at 0.3 to 4 times the measured value."}, "notes": ["An element's sites are numbered in the order in which the structure lists them.", "Wavevectors q are in the reciprocal axes of the conventional cell. After ≡ comes the shortest equivalent one.", "The remaining notes are on the crystal's structure and ground state.", "The gap in r²SCAN+rVV10 is typically 20 to 30% too narrow, by our tests."], "caution": "Some of these results are doubtful; see the notes after them.", "structure": {"cell": {"a": 8.425, "b": 18.765, "c": 10.245}, "sites": [["Cd", "4a", 0, 0, -0.0037], ["C", "8b", 0.1179, 0.178, 0.165], ["C", "8b", 0.1682, 0.2403, 0.221], ["C", "8b", 0.191, 0.3987, 0.0097], ["C", "8b", 0.2031, 0.1186, 0.8096], ["C", "8b", 0.2178, 0.2379, 0.8209], ["C", "8b", 0.2498, 0.0123, 0.752], ["N", "8b", 0.1533, 0.1782, 0.8653], ["N", "8b", 0.1562, 0.0497, 0.1739], ["N", "8b", 0.1625, 0.0509, 0.8355], ["N", "8b", 0.1696, 0.4065, 0.5093], ["N", "8b", 0.1853, 0.1178, 0.2107], ["H", "8b", 0.0307, 0.1724, 0.0881], ["H", "8b", 0.1183, 0.2904, 0.1885], ["H", "8b", 0.1771, 0.2867, 0.8668], ["H", "8b", 0.2455, 0.4549, 0.2471], ["S", "8b", 0.0015, 0.3862, 0.0109]], "relaxed_in": "r²SCAN+rVV10", "starting_structure": "a measured one from the Crystallography Open Database"}, "values": {"conductivity_W_per_m_K": null}, "ground_state": {"method": "r²SCAN+rVV10", "program": "dft", "energy_above_hull_meV_per_atom": 256, "magnetic_order": "none"}, "notes_on_the_results": {"notes": ["The conductivity isn't settled, since the calculation gives its phonons a mean width of 27.1% of their frequencies, counting none as over 100%, which is too wide for the method, whose limit is 8%. That width may be the method's error, since the crystal has stiff bonds, with phonons up to 3260 cm⁻¹, and where such bonds swing, as in a molecular ion, this method can overstate four-phonon scattering. Without four-phonon scattering, whose calculated rates are unsure once they are so high, the mean width would be 3.4%. The fitted force constants give no imaginary phonon.", "Much of the heat would pass by tunnelling between modes, which this method overestimates in a crystal of weakly bound layers, chains or molecules. The solution itself came to 1.21 W/(m K), as a mean over directions. That and the figures below may be far off, and count as no values. In our tests, crystals that were too anharmonic mostly came out at 0.4 to 0.9 times their measured conductivities, but CuI at 4 times. The force constants were fitted to the forces in 70 randomly displaced supercells, with Born charges found by perturbation theory with r²SCAN.", "By direction, the solution came to 1.03 W/(m K) along a, 1.87 along b and 0.74 along c. The lowest isn't settled, since much of it is tunnelling between modes, which this method overestimates across weakly bound layers or chains.", "The heat capacity is 1.49 MJ/(m³ K). In displacements as large as classical thermal motion's, the cubic forces are 12% of the harmonic ones. The strongest bonds set that figure, which says little of a loosely held atom. Over all the modes, most of which carry little heat, the phonons' widths are on average 27.1% of their frequencies, and would be 3.4% without four-phonon scattering. Four-phonon collisions make 55% of the scattering of those that carry the heat.", "Half of the heat is carried by phonons below 34 cm⁻¹, and nine tenths below 178, in a spectrum that reaches 3260 and whose widest gap runs from 2099 to 3158. Half is carried by free paths of over 0.85 nm, in modes that hold 1.4% of the heat capacity. Half is carried by phonons that are faster than 1.4 km/s, and half by those that live longer than 0.77 ps. These medians follow whichever modes still carry the heat, so more scattering can raise them.", "By frequency, in steps of 50 cm⁻¹ from zero, the shares of the heat are 58, 12, 10, 12, 0, 2, 0, 0 and 3%, with 2% above 450. By branch, counted from the lowest at each wavevector, the first 6 carry 16, 14, 23, 2, 2 and 1%, and the other 192 together 42%.", "These are the 8 modes with the largest shares of the heat on this mesh of 90 wavevectors, each with its number of equivalent wavevectors, its frequency, speed and lifetime, and their joint share: branch 3 at q = (1/5, 0, 0), ×2, 33 cm⁻¹, 3.5 km/s, 2.8 ps, 10.4%; branch 3 at q = (0, 1/3, 0), ×2, 17 cm⁻¹, 2.5 km/s, 5.2 ps, 6.5%; branch 1 at q = (1/5, 0, 0), ×2, 14 cm⁻¹, 1.8 km/s, 5.0 ps, 4.9%; branch 3 at q = (1/5, 1/3, 0), ×4, 34 cm⁻¹, 2.8 km/s, 0.94 ps, 3.7%; branch 2 at q = (0, 0, 1/3), ×2, 24 cm⁻¹, 2.0 km/s, 1.7 ps, 3.2%; branch 2 at q = (0, 1/3, 1/3), ×4, 25 cm⁻¹, 1.7 km/s, 1.4 ps, 2.9%; branch 1 at q = (1/5, 1/3, 0), ×4, 18 cm⁻¹, 1.4 km/s, 2.6 ps, 2.6%; branch 1 at q = (1/5, 1/3, 1/3), ×8, 24 cm⁻¹, 1.4 km/s, 0.63 ps, 1.5%. The modes nearest Γ also stand for the longer waves that the mesh misses, so their shares, and those of the lowest frequencies, depend on the mesh. The four-phonon rates are sampled at random, so the lifetime and share of a mode that is scattered mostly that way can be far off.", "It would be 15% higher without four-phonon scattering, the same with one isotope of each element, and the same by relaxation times, which treat every collision as resisting the flow. Tunnelling between modes gives 95% of it, or 1.2 W/(m K), which is left out of the shares of the heat above. In grains of 100 nm, whose walls scatter every phonon, it is 1.21 W/(m K), or 100% as much. That includes 1.2 W/(m K) of tunnelling, which was calculated again with the walls' scattering added to the modes' widths. Of the heat in those grains, tunnelling aside, half is carried below 34 cm⁻¹ and nine tenths below 178, and the lowest three branches carry 51%. Tunnelling isn't calculated again for the mean values without four-phonon scattering and with one isotope of each element, but is held at 1.2 W/(m K).", "By the fitted force constants, the lowest optical mode at Γ is 39 cm⁻¹, with 50% of its kinetic energy on C (20% on C5 and 17% on C2), 24% on N (13% on N1) and 14% on Cd; and the lowest mode of the waves that double the cell, at the zone-boundary point q = (0, 0, 1) ≡ (0, 1, 0), is 17 cm⁻¹, moving the atoms mostly along a, with 29% of its kinetic energy on Cd, 26% on N, 24% on S and 21% on C. Under 40 cm⁻¹ the fit can be off by tens of cm⁻¹, and can hide a weak instability. A mode can be low because its atoms are heavy, so these shares needn't show which atom is held most loosely.", "At 300 K its phonons are strongly damped. Heat then also shifts their frequencies, which is left out, and can change the value by a third or more. The widths and the four-phonon share may be too high, and the conductivity too low, since the crystal has stiff bonds, with phonons up to 3260 cm⁻¹, and where such bonds swing, as in a molecular ion, this method can overstate four-phonon scattering. Hydrogen's zero-point motion is large, and its effect on the force constants is left out. In our test, r²SCAN gave LiH 1.5 times its measured conductivity, and NaH 3 times a pressed pellet's.", "In its harmonic spectrum, by frozen waves, a mode at Γ or on the zone's boundary is too soft, beside the calculation's noise, to be sure of its frequency or that it's real."]}, "run_times": {"this_property": ["Drawing of randomly displaced supercells: 15 s on 4 vCPUs (Intel Xeon).", "r²SCAN+rVV10 single point, 74 runs: from 9 s (198 atoms, 2 k-points) to 2.5 min (330 atoms, 4 k-points) on 16 vCPUs, summing to 47 min.", "r²SCAN DFPT permittivity and Born charges with their ground state (66 atoms, 24 k-points, further k-points of its own for the field's response): 89 s on 16 vCPUs (Intel Xeon).", "phono3py and FourPhonon, phonon Boltzmann transport with three-phonon scattering and randomly sampled four-phonon processes, after a fit of force constants to given forces (66 atoms, 90 three-phonon q-points): 32 min on 32 vCPUs (AMD EPYC).", "Together these used 30 vCPU-hours."]}}